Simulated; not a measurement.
{"formula": "BaHfV2O8", "space_group": "P-3m1", "property": "Seebeck coefficient against doping and temperature", "of": {"carriers": "holes"}, "method": {"name": "Boltzmann equation at a constant relaxation time, on r²SCAN's bands with spin–orbit coupling", "program": "The DFT code and BoltzTraP2 26.3.1", "known_error": "In our only tests with gaps over 1 eV in r²SCAN, on three oxides and TiCoSb, whose gaps reach 2.2 eV, it fell short of all 14 measured coefficients, typically by a third."}, "notes": ["BoltzTraP2 interpolated the bands from 57 k-points that symmetry leaves distinct, and misses further points near the edges by about 2 meV.", "Each mass is that of one parabolic band with as many holes and the same conductivity or Seebeck coefficient.", "While one sign of carrier conducts, the coefficient depends on how the relaxation time changes with energy, and not on its length. The second set of values has scattering in proportion to the density of states, which in doped crystals missed measurements by more, nearly always falling short, and sometimes had the wrong sign.", "Doping only moves the Fermi level in the static crystal's bands, which is crude at 10²¹ per cm³. Phonon drag and polarons are left out, and whether the crystal can be so doped or so heated isn't calculated.", "The remaining notes are on the crystal's structure and ground state.", "In our tests on thirteen oxides of pentavalent V, the gap in r²SCAN was from 13% narrower than the measured one to 30% wider, and more often wider."], "caution": "Some of these results are doubtful; see the notes after them.", "values": {"net_doping_per_cm3": [1e+18, 1e+19, 1e+20, 1e+21], "seebeck_coefficient_microvolt_per_K": {"300 K": [639, 441, 244, 88], "600 K": [738, 540, 344, 170], "900 K": [806, 608, 410, 224]}, "seebeck_coefficient_with_scattering_by_density_of_states_microvolt_per_K": {"300 K": [617, 419, 221, 18], "600 K": [674, 476, 278, 84], "900 K": [726, 528, 330, 137]}, "seebeck_coefficient_by_axis_microvolt_per_K": {"a": {"300 K": [637, 439, 241, 77], "600 K": [726, 528, 332, 155], "900 K": [793, 595, 398, 212]}, "c": {"300 K": [1012, 815, 617, 311], "600 K": [927, 728, 525, 294], "900 K": [903, 705, 505, 296]}}, "conductivity_over_relaxation_time_1e18_per_ohm_m_s": {"300 K": [0.012, 0.12, 1.2, 10], "600 K": [0.0096, 0.096, 0.95, 8.3], "900 K": [0.0074, 0.074, 0.73, 6.7]}, "conductivity_over_relaxation_time_by_axis_1e18_per_ohm_m_s": {"a": {"300 K": [0.018, 0.18, 1.8, 14], "600 K": [0.014, 0.14, 1.3, 11], "900 K": [0.0098, 0.098, 0.97, 8.6]}, "c": {"300 K": [0.00021, 0.0021, 0.025, 1.4], "600 K": [0.0017, 0.018, 0.18, 2.7], "900 K": [0.0026, 0.026, 0.26, 2.9]}}, "fermi_level_below_the_valence_band_top_eV": {"300 K": [-0.14, -0.08, -0.01, 0.1], "600 K": [-0.33, -0.21, -0.09, 0.06], "900 K": [-0.55, -0.37, -0.19, 0.0]}, "conductivity_mass_in_electron_masses": {"300 K": [2.4, 2.4, 2.4, 2.8], "600 K": [2.9, 2.9, 3.0, 3.4], "900 K": [3.8, 3.8, 3.8, 4.2]}, "seebeck_mass_in_electron_masses": {"300 K": [3.1, 3.1, 3.0, 3.1], "600 K": [3.3, 3.3, 3.4, 3.7], "900 K": [3.7, 3.7, 3.8, 3.9]}, "highest_power_factor_over_relaxation_time_1e10_W_per_m_K2_s": {"300 K": 8.2, "600 K": 24, "900 K": 34}, "doping_at_that_power_factor_per_cm3": {"300 K": 3e+20, "600 K": 1e+21, "900 K": 1e+21}, "seebeck_coefficient_at_that_power_factor_microvolt_per_K": {"300 K": 162, "600 K": 170, "900 K": 224}, "gap_of_these_bands_eV": 3.5}, "structure": {"cell": {"a": 5.615, "c": 7.291}, "sites": [["Ba", "1a", 0, 0, 0], ["Hf", "1b", 0, 0, 0.5], ["V", "2d", "1/3", "2/3", 0.2482], ["O", "2d", "1/3", "2/3", 0.0231], ["O", "6i", 0.1644, 0.8356, 0.3215]], "relaxed_in": "r²SCAN", "starting_structure": "a calculated one, made by putting other elements into a structure from the Materials Project or the Crystallography Open Database and relaxing it with the learned potential PET-OMat"}, "ground_state": {"method": "r²SCAN", "program": "dft", "energy_above_hull_meV_per_atom": 0, "magnetic_order": "none"}, "notes_on_the_results": {"notes": ["The bands have a gap of 3.50 eV, against a gap of 3.54 eV without spin–orbit coupling.", "Within 0.3 eV of their top, the valence bands have maxima at Γ (one valley), at a point near k = (0, 0.14, 0.31) (one valley, 0.21 eV lower) and at A (one valley, shared by 2 bands, 0.27 eV lower). Here k is in the reciprocal axes of the conventional cell. Valleys with a barrier of under 15 meV between them count as one.", "The values without an axis are for grains of all orientations side by side. It can conduct under 5% as well along c as it does at best, so the coefficient there is of little use.", "The highest power factor is sought among the dopings of 10¹⁷ to 10²¹ per cm³ that give the coefficient the carriers' own sign, and leave the Fermi level within 0.5 eV of the gap. At 600 and 900 K it is still rising at one of those limits."]}, "run_times": {"this_property": ["r²SCAN+SOC single point with band energies, 2 runs (12 atoms, 4×4×4 k-mesh): 12 s (bands at 31 k-points) and 15 s (bands at 46 k-points) on 16 vCPUs (Intel Xeon).", "BoltzTraP2, band interpolation and Boltzmann transport (12 atoms, 13 bands, 57 irreducible k-points): 4 s on 4 vCPUs (AMD EPYC).", "BoltzTraP2, band interpolation and search for valleys (12 atoms, 13 bands, 57 irreducible k-points): 2 s on 4 vCPUs (AMD EPYC).", "Together these used 7.6 vCPU-minutes."]}}